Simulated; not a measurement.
{"formula": "Pb5Zr3Ti2O15", "space_group": "Cmm2", "property": "large polarons", "method": {"name": "r²SCAN, by Fröhlich's model and Feynman's solution of it, from the band masses, the Born charges and the vibrations at Γ", "program": "dft", "known_error": "In our tests on six simple semiconductors and halides, the electrons' coupling lay within 20% of the value that follows from measurements in five (listed by Devreese, arXiv:cond-mat/0004497) and was half of it in CuCl (whose measured phonon we took from memory), and holes, edges of d or f bands and compounds of Pb, Bi or Po weren't tested."}, "notes": ["The values leave out spin–orbit coupling.", "The remaining notes are on the crystal's structure and ground state.", "The gap in r²SCAN is typically 20 to 30% too narrow, by our tests."], "caution": "Some of these results are doubtful; see the notes after them.", "structure": {"cell": {"a": 5.692, "b": 28.484, "c": 4.302}, "sites": [["Pb", "2a", 0, 0, 0], ["Pb", "4e", 0, 0.2032, 0.0131], ["Pb", "4e", 0, 0.3966, 0.0047], ["Zr", "2b", 0, 0.5, 0.5668], ["Zr", "4e", 0, 0.1037, 0.5698], ["Ti", "4e", 0, 0.2977, 0.5634], ["O", "2b", 0, 0.5, 0.1096], ["O", "4c", 0.25, 0.25, 0.6586], ["O", "4e", 0, 0.1043, 0.1116], ["O", "4e", 0, 0.2967, 0.1571], ["O", "8f", 0.2369, 0.3457, 0.6532], ["O", "8f", 0.2477, 0.0516, 0.6505]], "relaxed_in": "r²SCAN", "starting_structure": "a calculated one from the Alexandria database"}, "values": {"electron_frohlich_coupling": null, "electron_polaron_binding_meV": null, "electron_polaron_mass_m_e": null, "hole_frohlich_coupling": null, "hole_polaron_binding_meV": null, "hole_polaron_mass_m_e": null, "mean_longitudinal_polar_phonon_meV": null}, "ground_state": {"method": "r²SCAN", "program": "dft", "energy_above_hull_meV_per_atom": 31, "magnetic_order": "none"}, "notes_on_the_results": {"notes": ["A vibration at Γ is imaginary, at 48i cm⁻¹, so the crystal would distort. That vibration's kinetic energy is 57% Pb and 38% O. The model can't be solved with that vibration. ε∞, which doesn't depend on the vibrations, is 5.76."]}, "run_times": {"this_property": ["r²SCAN DFPT Γ-point phonons, permittivity and Born charges with their ground state (25 atoms, 30 k-points, further k-points of its own for the field's response): 2.6 min on 16 vCPUs (AMD EPYC).", "r²SCAN single point with band energies, 2 runs (25 atoms, 30 k-points): 28 s (bands at 56 k-points) and 34 s (bands at 91 k-points) on 16 vCPUs (AMD EPYC).", "Together these used 59 vCPU-minutes."]}}